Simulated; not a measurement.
{"formula": "AgInSeS", "space_group": "I2_12_12_1", "property": "electronic permittivity and Born charges", "method": {"name": "HSE06 perturbation theory, with the ions held, on the structure from r²SCAN+rVV10", "program": "dft", "known_error": "In our tests of HSE06 on 19 crystals without moments, the electronic permittivity was typically 2% from the measured one, and at worst 35% too low."}, "notes": ["Those differ slightly, which adds to the error of any difference between the runs, and can by itself fail a check.", "The indices and the reflectance, at normal incidence, hold well below the gap and above the vibrations, and the polarisability is by Clausius and Mossotti's relation. A single permittivity is a mean over directions, and the single index and the reflectance follow from the mean electronic permittivity. The principal indices are listed lowest first, and the birefringence is their spread.", "Tensors have x along a and y in the plane of a and b, and a Born tensor is that of the atom at its site's listed position, with a row for each direction of the field.", "The structure's stability wasn't tested in HSE06.", "The remaining notes are on the crystal's structure and ground state.", "r²SCAN+rVV10 puts Cu's and Ag's filled d levels too high, so such a compound's gap is typically 0.6 to 1.1 eV too narrow, and can close."], "caution": "Some of these results are doubtful; see the notes after them.", "values": {"electronic_permittivity": 6.56, "refractive_index": 2.56, "principal_refractive_indices": [2.552, 2.562, 2.569], "birefringence": 0.017, "reflectance_below_the_gap": 0.192, "electronic_polarisability_Å3_per_formula_unit": 16.0, "electronic_permittivity_tensor": [[6.51, 0, 0], [0, 6.6, 0], [0, 0, 6.56]], "born_charges_e": [{"site": "Ag", "mean": 1.16, "tensor": [[1.2, -0.02, 0], [0.05, 1.19, 0], [0, 0, 1.09]]}, {"site": "In", "mean": 2.88, "tensor": [[2.78, -0.26, 0], [0.32, 2.81, 0], [0, 0, 3.04]]}, {"site": "Se", "mean": -1.88, "tensor": [[-1.68, 0, 0], [0, -2.05, -0.62], [0, -0.55, -1.91]]}, {"site": "S", "mean": -2.16, "tensor": [[-2.3, 0, -0.71], [0, -1.95, 0], [-0.64, 0, -2.22]]}]}, "structure": {"cell": {"a": 5.875, "b": 6.081, "c": 11.544}, "sites": [["Ag", "4c", 0, 0.25, 0.1054], ["In", "4c", 0, 0.25, 0.6253], ["Se", "4a", 0.757, 0, 0.25], ["S", "4b", 0.25, 0.9792, 0]], "relaxed_in": "r²SCAN+rVV10", "starting_structure": "a calculated one from the Materials Project"}, "ground_state": {"method": "r²SCAN+rVV10", "program": "dft", "energy_above_hull_meV_per_atom": 5, "magnetic_order": "none"}, "notes_on_the_results": {"notes": ["The field's k-mesh was a little too coarse. So HSE06's response is corrected by two thirds of the change that r²SCAN shows from that mesh to a converged one, since HSE06's electronic permittivity changed by about that share in our tests. Uncorrected, the mean electronic permittivity is 6.41.", "Where the gap without exact exchange is narrow or closed, as it is here, HSE06's electronic permittivity can be far off."]}, "run_times": {"this_property": ["HSE06 single point (8 atoms, 36 k-points): 18 s on 16 vCPUs (AMD EPYC).", "HSE06 DFPT permittivity and Born charges with their ground state (8 atoms, 36 k-points): 17 min on 16 vCPUs (AMD EPYC).", "HSE06 DFPT permittivity and Born charges with their ground state (8 atoms, 147 k-points): 40 min on 32 vCPUs (AMD EPYC).", "r²SCAN DFPT permittivity and Born charges with their ground state (8 atoms, 36 k-points): 2.6 min on 4 vCPUs (AMD EPYC).", "r²SCAN DFPT permittivity and Born charges with their ground state (8 atoms, 147 k-points): 3.1 min on 16 vCPUs (AMD EPYC).", "r²SCAN DFPT permittivity and Born charges with their ground state (8 atoms, 200 k-points, further k-points of its own for the field's response): 53 s on 16 vCPUs (AMD EPYC).", "Together these used 27 vCPU-hours."]}}